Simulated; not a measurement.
{"formula": "Na2LiAgCl4", "space_group": "Imma", "property": "electric field gradients and quadrupole couplings", "method": {"name": "r²SCAN", "program": "dft", "known_error": "In our tests on 74 crystals, 83 quadrupole couplings of various elements lay typically 10% from the measured ones, and within 25% four times in five, though small ones can be far off."}, "notes": ["The gradients are for atoms at rest. Vzz is the tensor's principal value of largest size. A coupling is the size of eQVzz/h, for the isotope's tabulated quadrupole moment Q (Stone, IAEA, INDC(NDS)-0833, 2021). A site's number counts its element's sites in the structure's order.", "The remaining notes are on the crystal's structure and ground state.", "r²SCAN puts Cu's and Ag's filled d levels too high, so such a compound's gap is typically 1 to 2 eV too narrow, and can close."], "caution": "Some of these results are doubtful; see the notes after them.", "structure": {"cell": {"a": 7.741, "b": 7.81, "c": 10.988}, "sites": [["Na", "4a", 0, 0, 0], ["Na", "4c", 0.25, 0.25, 0.25], ["Li", "4d", 0.25, 0.25, 0.75], ["Ag", "4b", 0, 0, 0.5], ["Cl", "8h", 0, 0.0132, 0.7506], ["Cl", "8i", 0.2495, 0.25, 0.9921]], "relaxed_in": "r²SCAN", "starting_structure": "a calculated one from the Alexandria database"}, "values": {"sites": {"Na1": {"Vzz_1e21_V_per_m2": -0.179, "asymmetry": 0.64, "isotope": "23Na", "quadrupole_coupling_size_MHz": 0.451, "highest_NQR_line_MHz": 0.24}, "Na2": {"Vzz_1e21_V_per_m2": -0.14, "asymmetry": 0.34, "isotope": "23Na", "quadrupole_coupling_size_MHz": 0.353, "highest_NQR_line_MHz": 0.18}, "Li": {"Vzz_1e21_V_per_m2": 0.011, "asymmetry": 0.59, "isotope": "7Li", "quadrupole_coupling_size_MHz": 0.01, "highest_NQR_line_MHz": 0.005}, "Ag": {"Vzz_1e21_V_per_m2": -1.05, "asymmetry": 0.85}, "Cl1": {"Vzz_1e21_V_per_m2": 1.24, "asymmetry": 0.05, "Vzz_axis": "along its bonds to Ag and Na", "isotope": "35Cl", "quadrupole_coupling_size_MHz": 2.45, "highest_NQR_line_MHz": 1.23}, "Cl2": {"Vzz_1e21_V_per_m2": -1.23, "asymmetry": 0.3, "Vzz_axis": "along its bonds to Li and Na", "isotope": "35Cl", "quadrupole_coupling_size_MHz": 2.44, "highest_NQR_line_MHz": 1.24}}}, "ground_state": {"method": "r²SCAN", "program": "dft", "energy_above_hull_meV_per_atom": 19, "magnetic_order": "none"}, "notes_on_the_results": {"notes": ["By Löwdin's projections, Cl1's p orbital along the axis of Vzz holds 1.90 electrons, and the two across it 1.92 each on average; Cl2's p orbital along the axis of Vzz holds 1.92 electrons, and the two across it 1.90 each on average. These counts move charge from anions to cations, so they compare only between sites with like neighbours, and to about 0.03 electron. In our tests an imbalance of under 0.2 electron followed the gradient poorly.", "Where the asymmetry is near 1, Vzz's sign and axis say little."]}, "run_times": {"this_property": ["r²SCAN single point with electric field gradients (16 atoms, 5×5×5 k-mesh): 21 s on 4 vCPUs (Intel Xeon).", "r²SCAN single point (16 atoms, 5×5×5 k-mesh): 22 s on 4 vCPUs (Intel Xeon).", "Together these used 2.9 vCPU-minutes."]}}